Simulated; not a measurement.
{"formula": "Gd3FeO6", "space_group": "Cmc2_1", "property": "band gap", "method": {"name": "HSE06, without phonons or spin–orbit coupling", "program": "dft", "known_error": "In our tests on 44 magnetic insulators of 3d metals, HSE06 missed the measured gap, mostly an edge of absorption, by 0.7 eV on average, and was usually too wide."}, "notes": ["The least direct gap is taken within one spin.", "HSE06's band edges were sought on its k-mesh, at points where the ground state's bands lie at or near their edges, and where its own levels pointed to a narrower gap. So a place that symmetry doesn't fix is usually taken from those bands, and is only rough.", "Excitations within a partly filled d shell can absorb light far below this gap.", "HSE06 with spin–orbit coupling isn't set up here for magnets.", "Coordinates of k are in the reciprocal axes of the conventional cell.", "The remaining notes are on the crystal's structure and ground state.", "r²SCAN+U can choose the wrong magnetic order, or give one to a crystal that really has none."], "caution": "The crystal's structure or ground state is in some doubt; see the notes after the results.", "structure": {"cell": {"a": 8.974, "b": 11.26, "c": 5.505}, "sites": [["Gd", "4a", 0, 0.1031, 0], ["Gd", "8b", 0.1927, 0.3943, 0.0451], ["Fe", "4a", 0, 0.3081, 0.5762], ["O", "4a", 0, 0.284, 0.2372], ["O", "4a", 0, 0.4605, 0.7251], ["O", "8b", 0.1571, 0.2372, 0.7536], ["O", "8b", 0.1603, 0.0152, 0.2734]], "relaxed_in": "r²SCAN+U (U = 2.5 eV on Fe)", "starting_structure": "a calculated one from the Materials Project"}, "values": {"band_gap_eV": 4.34, "gap_type": "between opposite spins", "valence_top_at": "zone-boundary point k = (0.5, 0.5, 0)", "conduction_bottom_at": "near k = (0, 0.03, 0.3)", "least_direct_gap_eV": 4.45, "least_direct_gap_at": "near k = (0.12, 1, 0)", "band_gap_with_spin_orbit_eV": null, "sizes_of_the_largest_moments_within_atomic_spheres_μB": {"Gd": 6.88, "Fe": 3.77, "O": 0.2}}, "ground_state": {"method": "r²SCAN+U", "program": "dft", "energy_above_hull_meV_per_atom": 9, "band_gap_eV": 3.22, "magnetic_order": "ferrimagnetic", "kind_of_order_is_decided_in_this_method": false}, "notes_on_the_results": {"notes": ["The valence top is in the minority spin, and the conduction bottom in the other.", "The remaining notes are on the crystal's structure and ground state.", "The magnetic order is undecided, since the lowest states are too close to rank with confidence.", "The gap depends on the order: in r²SCAN+U and on the same k-points, another state, with opposed spins and no net moment, has a gap that is 0.09 eV wider."]}, "run_times": {"this_property": ["HSE06 single point with band energies (20 atoms, 30 k-points, bands at 9 k-points, spin-polarised): 3.2 min on 16 vCPUs (Intel Xeon Platinum 8259CL)."]}}